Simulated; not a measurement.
{"material": "amorphous La₀.₉Si₀.₁O₁.₅₅ on 4H-SiC", "family": "amorphous insulators on GaN and silicon carbide", "design": {"channel": "4H-SiC", "host": "La", "guest": "Si", "share": 0.1, "nitrogen": 0}, "what": "one periodic stack of amorphous La₀.₉Si₀.₁O₁.₅₅ and 4H-SiC(0001), with two interfaces", "formula": "La30C120H24O63Si123", "method": "Quenched from the melt with the learned potential PET-MAD, and partly relaxed in r²SCAN with the channel's inner planes held. The barriers use this stack's line-up, HSE06 edges for the channel, and dielectric-dependent PBE0 edges for the vibrating glass. The channel is two mirrored halves, whose backs are capped with hydrogen and face each other across a gap.", "check_against_measurements": {"summary": "Barriers for holes were compared with 18 photoemission values from three groups, mostly of simple oxides on GaN. A change of insulator within one group's values was 0.63 eV off, against 1.03 eV for predicting no change, but among the metal oxides alone it was hardly better than predicting no change. Barriers for electrons failed the same check (1.6 eV off, no better than no change), and oxynitrides, the interface's own dipole and the other properties are unchecked.", "properties": {"barrier for holes": {"bar": "missed, with an error in a change of 0.63 eV, where 0.5 was allowed and predicting no change gives 1.03", "least_change_taken_as_resolved": "0.65 eV"}}, "failed": {"barrier for electrons": "an error in a change of 1.63 eV, against a bar of 0.50 and 1.60 for predicting no change"}}, "known_limit": "Against 12 measured cases on GaN and SiC, ten of this method's conduction edges were within about 0.8 eV, as often high as low. MgO's was about 3 eV too low, and that of an oxide of Al and Ti 1.5 eV too high. So a change in the barrier for electrons between insulators was no better than predicting none.", "caveats": ["By our own rule, a cell is partly crystallised if its cations' strongest Bragg peak is over half a perfect crystal's. Glassy ones have 0.15 to 0.4 of it, and some lie between.", "The hybrid's gaps of these glasses can miss those of real films by about 2 eV either way. Silica's is 9.9 eV against a measured 8.9 (Afanas'ev and Stesmans, 2000), and MgO's barriers on GaN are 2.3 eV for holes and 0.1 for electrons, against a measured 1.2 and 2.8 (Supardan and colleagues, 2019)."], "quench_ps": 13.8, "partly_crystallised": false, "strongest_bragg_peak_of_the_cations": 0.378, "barriers_ev": {"electrons": 1.207, "holes": 1.09}, "r2scan_gap_at_one_k_point_ev": 1.691, "largest_force_left_ev_angstrom": 0.477, "structure_from_learned_potential": {"lattice_angstrom": [[9.228, 5.328, 0.0], [-9.228, 5.328, 0.0], [0.0, 0.0, 46.013]], "sites_fractional": [["Si", 0.0031, 0.4987, 0.5958], ["Si", 0.1594, 0.8271, 0.5956], ["Si", 0.0021, 0.0035, 0.5962], ["Si", 0.1657, 0.3291, 0.5963], ["Si", 0.3372, 0.6674, 0.5961], ["Si", 0.3323, 0.1618, 0.5966], ["Si", 0.4989, 0.4977, 0.5956], ["Si", 0.666, 0.8439, 0.5959], ["Si", 0.4898, 0.9934, 0.5952], ["Si", 0.6666, 0.333, 0.5974], ["Si", 0.827, 0.6766, 0.5954], ["Si", 0.8344, 0.1672, 0.5925], ["C", 0.1677, 0.6645, 0.5819], ["C", 0.327, 0.9955, 0.5814], ["C", 0.168, 0.1666, 0.582], ["C", 0.3307, 0.4965, 0.5825], ["C", 0.4986, 0.8343, 0.581], ["C", 0.5004, 0.3308, 0.5825], ["C", 0.6603, 0.6705, 0.5817], ["C", 0.836, 0.0015, 0.5812], ["C", 0.663, 0.1647, 0.5826], ["C", 0.8335, 0.5039, 0.584], ["C", 0.9974, 0.8359, 0.5818], ["C", 0.0016, 0.3331, 0.5814], ["Si", 0.1671, 0.6664, 0.5411], ["Si", 0.332, 0.9991, 0.5409], ["Si", 0.1671, 0.1667, 0.5411], ["Si", 0.3325, 0.4991, 0.5413], ["Si", 0.4995, 0.8331, 0.5407], ["Si", 0.5002, 0.3326, 0.5413], ["Si", 0.6653, 0.6675, 0.541], ["Si", 0.8339, 0.0001, 0.5405], ["Si", 0.6661, 0.1664, 0.541], ["Si", 0.8332, 0.501, 0.5418], ["Si", 0.9996, 0.8342, 0.5409], ["Si", 0.0006, 0.3333, 0.5405], ["C", 0.1667, 0.5, 0.5273], ["C", 0.3333, 0.8333, 0.5273], ["C", 0.1667, 1.0, 0.5273], ["C", 0.3333, 0.3333, 0.5273], ["C", 0.5, 0.6667, 0.5273], ["C", 0.5, 0.1667, 0.5273], ["C", 0.6667, 0.5, 0.5273], ["C", 0.8333, 0.8333, 0.5273], ["C", 0.6667, 1.0, 0.5273], ["C", 0.8333, 0.3333, 0.5273], ["C", 0.0, 0.6667, 0.5273], ["C", 0.0, 0.1667, 0.5273], ["Si", 0.1667, 0.5, 0.4861], ["Si", 0.3333, 0.8333, 0.4861], ["Si", 0.1667, 1.0, 0.4861], ["Si", 0.3333, 0.3333, 0.4861], ["Si", 0.5, 0.6667, 0.4861], ["Si", 0.5, 0.1667, 0.4861], ["Si", 0.6667, 0.5, 0.4861], ["Si", 0.8333, 0.8333, 0.4861], ["Si", 0.6667, 1.0, 0.4861], ["Si", 0.8333, 0.3333, 0.4861], ["Si", 0.0, 0.6667, 0.4861], ["Si", 0.0, 0.1667, 0.4861], ["C", 0.1667, 0.6667, 0.4724], ["C", 0.3333, 0.0, 0.4724], ["C", 0.1667, 0.1667, 0.4724], ["C", 0.3333, 0.5, 0.4724], ["C", 0.5, 0.8333, 0.4724], ["C", 0.5, 0.3333, 0.4724], ["C", 0.6667, 0.6667, 0.4724], ["C", 0.8333, 0.0, 0.4724], ["C", 0.6667, 0.1667, 0.4724], ["C", 0.8333, 0.5, 0.4724], ["C", 0.0, 0.8333, 0.4724], ["C", 0.0, 0.3333, 0.4724], ["Si", 0.1667, 0.6667, 0.4314], ["Si", 0.3333, 0.0, 0.4314], ["Si", 0.1667, 0.1667, 0.4314], ["Si", 0.3333, 0.5, 0.4314], ["Si", 0.5, 0.8333, 0.4314], ["Si", 0.5, 0.3333, 0.4314], ["Si", 0.6667, 0.6667, 0.4314], ["Si", 0.8333, 0.0, 0.4314], ["Si", 0.6667, 0.1667, 0.4314], ["Si", 0.8333, 0.5, 0.4314], ["Si", 0.0, 0.8333, 0.4314], ["Si", 0.0, 0.3333, 0.4314], ["C", 1.0, 0.5, 0.4179], ["C", 0.1667, 0.8333, 0.4179], ["C", 0.0, 0.0, 0.4179], ["C", 0.1667, 0.3333, 0.4179], ["C", 0.3333, 0.6667, 0.4179], ["C", 0.3333, 0.1667, 0.4179], ["C", 0.5, 0.5, 0.4179], ["C", 0.6667, 0.8333, 0.4179], ["C", 0.5, 1.0, 0.4179], ["C", 0.6667, 0.3333, 0.4179], ["C", 0.8333, 0.6667, 0.4179], ["C", 0.8333, 0.1667, 0.4179], ["Si", 1.0, 0.5, 0.3767], ["Si", 0.1667, 0.8333, 0.3767], ["Si", 0.0, 0.0, 0.3767], ["Si", 0.1667, 0.3333, 0.3767], ["Si", 0.3333, 0.6667, 0.3767], ["Si", 0.3333, 0.1667, 0.3767], ["Si", 0.5, 0.5, 0.3767], ["Si", 0.6667, 0.8333, 0.3767], ["Si", 0.5, 1.0, 0.3767], ["Si", 0.6667, 0.3333, 0.3767], ["Si", 0.8333, 0.6667, 0.3767], ["Si", 0.8333, 0.1667, 0.3767], ["C", 0.1667, 0.6667, 0.363], ["C", 0.3333, 0.0, 0.363], ["C", 0.1667, 0.1667, 0.363], ["C", 0.3333, 0.5, 0.363], ["C", 0.5, 0.8333, 0.363], ["C", 0.5, 0.3333, 0.363], ["C", 0.6667, 0.6667, 0.363], ["C", 0.8333, 0.0, 0.363], ["C", 0.6667, 0.1667, 0.363], ["C", 0.8333, 0.5, 0.363], ["C", 0.0, 0.8333, 0.363], ["C", 0.0, 0.3333, 0.363], ["H", 0.1667, 0.6667, 0.3397], ["H", 0.3333, 0.0, 0.3397], ["H", 0.1667, 0.1667, 0.3397], ["H", 0.3333, 0.5, 0.3397], ["H", 0.5, 0.8333, 0.3397], ["H", 0.5, 0.3333, 0.3397], ["H", 0.6667, 0.6667, 0.3397], ["H", 0.8333, 0.0, 0.3397], ["H", 0.6667, 0.1667, 0.3397], ["H", 0.8333, 0.5, 0.3397], ["H", 0.0, 0.8333, 0.3397], ["H", 0.0, 0.3333, 0.3397], ["Si", 0.0032, 0.4982, 0.9991], ["Si", 0.166, 0.8333, 0.9983], ["Si", 0.0035, 0.0028, 0.0015], ["Si", 0.166, 0.329, 0.0004], ["Si", 0.3374, 0.6728, 0.0], ["Si", 0.3372, 0.1681, 0.9985], ["Si", 0.4973, 0.4977, 0.9985], ["Si", 0.6677, 0.83, 0.9991], ["Si", 0.5105, 0.0052, 0.9994], ["Si", 0.6719, 0.337, 0.9994], ["Si", 0.8363, 0.6733, 0.0007], ["Si", 0.8346, 0.1663, 0.0049], ["C", 0.1671, 0.6672, 0.0129], ["C", 0.3369, 0.9994, 0.012], ["C", 0.1715, 0.1677, 0.0145], ["C", 0.3327, 0.501, 0.013], ["C", 0.5057, 0.8364, 0.0135], ["C", 0.5032, 0.3345, 0.013], ["C", 0.6657, 0.6648, 0.0134], ["C", 0.8321, 0.9968, 0.0144], ["C", 0.6694, 0.1713, 0.0148], ["C", 0.8383, 0.5045, 0.0126], ["C", 0.0032, 0.8352, 0.0143], ["C", 0.0029, 0.3344, 0.0147], ["Si", 0.1664, 0.6668, 0.0542], ["Si", 0.3337, 0.9998, 0.0538], ["Si", 0.1682, 0.1671, 0.0549], ["Si", 0.3333, 0.5001, 0.0543], ["Si", 0.5011, 0.8338, 0.0545], ["Si", 0.5003, 0.3335, 0.0541], ["Si", 0.666, 0.666, 0.0545], ["Si", 0.8325, 0.9991, 0.0553], ["Si", 0.6667, 0.1674, 0.0554], ["Si", 0.8343, 0.501, 0.0543], ["Si", 0.001, 0.8335, 0.0549], ["Si", 0.0005, 0.3337, 0.0554], ["C", 0.1667, 0.5, 0.0683], ["C", 0.3333, 0.8333, 0.0683], ["C", 0.1667, 1.0, 0.0683], ["C", 0.3333, 0.3333, 0.0683], ["C", 0.5, 0.6667, 0.0683], ["C", 0.5, 0.1667, 0.0683], ["C", 0.6667, 0.5, 0.0683], ["C", 0.8333, 0.8333, 0.0683], ["C", 0.6667, 1.0, 0.0683], ["C", 0.8333, 0.3333, 0.0683], ["C", 0.0, 0.6667, 0.0683], ["C", 0.0, 0.1667, 0.0683], ["Si", 0.1667, 0.5, 0.1094], ["Si", 0.3333, 0.8333, 0.1094], ["Si", 0.1667, 1.0, 0.1094], ["Si", 0.3333, 0.3333, 0.1094], ["Si", 0.5, 0.6667, 0.1094], ["Si", 0.5, 0.1667, 0.1094], ["Si", 0.6667, 0.5, 0.1094], ["Si", 0.8333, 0.8333, 0.1094], ["Si", 0.6667, 1.0, 0.1094], ["Si", 0.8333, 0.3333, 0.1094], ["Si", 0.0, 0.6667, 0.1094], ["Si", 0.0, 0.1667, 0.1094], ["C", 0.1667, 0.6667, 0.1231], ["C", 0.3333, 0.0, 0.1231], ["C", 0.1667, 0.1667, 0.1231], ["C", 0.3333, 0.5, 0.1231], ["C", 0.5, 0.8333, 0.1231], ["C", 0.5, 0.3333, 0.1231], ["C", 0.6667, 0.6667, 0.1231], ["C", 0.8333, 0.0, 0.1231], ["C", 0.6667, 0.1667, 0.1231], ["C", 0.8333, 0.5, 0.1231], ["C", 0.0, 0.8333, 0.1231], ["C", 0.0, 0.3333, 0.1231], ["Si", 0.1667, 0.6667, 0.1642], ["Si", 0.3333, 0.0, 0.1642], ["Si", 0.1667, 0.1667, 0.1642], ["Si", 0.3333, 0.5, 0.1642], ["Si", 0.5, 0.8333, 0.1642], ["Si", 0.5, 0.3333, 0.1642], ["Si", 0.6667, 0.6667, 0.1642], ["Si", 0.8333, 0.0, 0.1642], ["Si", 0.6667, 0.1667, 0.1642], ["Si", 0.8333, 0.5, 0.1642], ["Si", 0.0, 0.8333, 0.1642], ["Si", 0.0, 0.3333, 0.1642], ["C", 1.0, 0.5, 0.1777], ["C", 0.1667, 0.8333, 0.1777], ["C", 0.0, 0.0, 0.1777], ["C", 0.1667, 0.3333, 0.1777], ["C", 0.3333, 0.6667, 0.1777], ["C", 0.3333, 0.1667, 0.1777], ["C", 0.5, 0.5, 0.1777], ["C", 0.6667, 0.8333, 0.1777], ["C", 0.5, 1.0, 0.1777], ["C", 0.6667, 0.3333, 0.1777], ["C", 0.8333, 0.6667, 0.1777], ["C", 0.8333, 0.1667, 0.1777], ["Si", 1.0, 0.5, 0.2189], ["Si", 0.1667, 0.8333, 0.2189], ["Si", 0.0, 0.0, 0.2189], ["Si", 0.1667, 0.3333, 0.2189], ["Si", 0.3333, 0.6667, 0.2189], ["Si", 0.3333, 0.1667, 0.2189], ["Si", 0.5, 0.5, 0.2189], ["Si", 0.6667, 0.8333, 0.2189], ["Si", 0.5, 1.0, 0.2189], ["Si", 0.6667, 0.3333, 0.2189], ["Si", 0.8333, 0.6667, 0.2189], ["Si", 0.8333, 0.1667, 0.2189], ["C", 0.1667, 0.6667, 0.2326], ["C", 0.3333, 0.0, 0.2326], ["C", 0.1667, 0.1667, 0.2326], ["C", 0.3333, 0.5, 0.2326], ["C", 0.5, 0.8333, 0.2326], ["C", 0.5, 0.3333, 0.2326], ["C", 0.6667, 0.6667, 0.2326], ["C", 0.8333, 0.0, 0.2326], ["C", 0.6667, 0.1667, 0.2326], ["C", 0.8333, 0.5, 0.2326], ["C", 0.0, 0.8333, 0.2326], ["C", 0.0, 0.3333, 0.2326], ["H", 0.1667, 0.6667, 0.2558], ["H", 0.3333, 0.0, 0.2558], ["H", 0.1667, 0.1667, 0.2558], ["H", 0.3333, 0.5, 0.2558], ["H", 0.5, 0.8333, 0.2558], ["H", 0.5, 0.3333, 0.2558], ["H", 0.6667, 0.6667, 0.2558], ["H", 0.8333, 0.0, 0.2558], ["H", 0.6667, 0.1667, 0.2558], ["H", 0.8333, 0.5, 0.2558], ["H", 0.0, 0.8333, 0.2558], ["H", 0.0, 0.3333, 0.2558], ["O", 0.6093, 0.0255, 0.759], ["O", 0.024, 0.5243, 0.7787], ["La", 0.2431, 0.3572, 0.7263], ["O", 0.9957, 0.0054, 0.9673], ["O", 0.9368, 0.8936, 0.8182], ["La", 0.4556, 0.3195, 0.6687], ["O", 0.3467, 0.6931, 0.9651], ["O", 0.4439, 0.322, 0.7227], ["O", 0.3032, 0.2599, 0.8313], ["La", 0.8508, 0.2614, 0.7697], ["La", 0.7378, 0.8748, 0.7974], ["O", 0.792, 0.1478, 0.8118], ["O", 0.5238, 0.1372, 0.6861], ["O", 0.4784, 0.9881, 0.6303], ["O", 0.8395, 0.6965, 0.9648], ["O", 0.3179, 0.7745, 0.7653], ["La", 0.5018, 0.7982, 0.732], ["O", 0.099, 0.0707, 0.8755], ["La", 0.4579, 0.1263, 0.7362], ["O", 0.3834, 0.505, 0.6861], ["O", 0.2031, 0.8547, 0.8247], ["O", 0.3289, 0.1504, 0.6315], ["O", 0.1562, 0.8262, 0.9626], ["O", 0.694, 0.6335, 0.7892], ["Si", 0.0611, 0.1627, 0.6542], ["O", 0.6803, 0.5279, 0.6858], ["O", 0.3782, 0.7922, 0.6924], ["O", 0.0042, 0.7292, 0.8823], ["La", 0.3579, 0.8927, 0.9327], ["O", 0.4333, 0.8678, 0.8614], ["O", 0.6741, 0.8803, 0.6306], ["O", 0.1443, 0.3128, 0.7765], ["Si", 0.4892, 0.7595, 0.8489], ["O", 0.7937, 0.367, 0.9067], ["La", 0.2531, 0.5522, 0.7906], ["O", 0.8709, 0.9004, 0.9205], ["O", 0.1369, 0.8058, 0.6301], ["O", 0.356, 0.6695, 0.6309], ["La", 0.7943, 0.2946, 0.852], ["La", 0.2823, 0.9284, 0.6685], ["O", 0.3341, 0.3512, 0.9064], ["La", 0.8532, 0.2424, 0.9393], ["La", 0.651, 0.5486, 0.7368], ["O", 0.7039, 0.7851, 0.7122], ["La", 0.1373, 0.1049, 0.7946], ["O", 0.4846, 0.4915, 0.9633], ["O", 0.9339, 0.0192, 0.7603], ["O", 0.4765, 0.7647, 0.8127], ["O", 0.3608, 0.1274, 0.7825], ["La", 0.5964, 0.6895, 0.6631], ["O", 0.3662, 0.5955, 0.8581], ["La", 0.3081, 0.0644, 0.86], ["O", 0.0081, 0.4823, 0.6309], ["O", 0.1539, 0.3107, 0.6327], ["O", 0.66, 0.8158, 0.8525], ["Si", 0.7646, 0.765, 0.9414], ["O", 0.2054, 0.9541, 0.7201], ["O", 0.9231, 0.164, 0.6684], ["O", 0.0775, 0.6866, 0.6842], ["O", 0.5031, 0.4922, 0.6306], ["O", 0.1467, 0.3136, 0.9653], ["La", 0.876, 0.5675, 0.6574], ["O", 0.05, 0.4322, 0.8462], ["O", 0.34, 0.1723, 0.9632], ["La", 0.5475, 0.3658, 0.8065], ["O", 0.6737, 0.3259, 0.6332], ["O", 0.8124, 0.6987, 0.6301], ["O", 0.0362, 0.2797, 0.91], ["O", 0.5415, 0.0192, 0.9646], ["O", 0.0001, 0.478, 0.9634], ["La", 0.1365, 0.1116, 0.929], ["O", 0.3617, 0.0836, 0.9073], ["La", 0.5334, 0.3525, 0.9284], ["La", 0.4424, 0.9679, 0.8027], ["O", 0.6755, 0.8174, 0.9631], ["O", 0.7821, 0.4709, 0.8285], ["O", 0.6873, 0.338, 0.9642], ["O", 0.9159, 0.7154, 0.7453], ["La", 0.9255, 0.6641, 0.7987], ["O", 0.0086, 0.0233, 0.6319], ["O", 0.6727, 0.3443, 0.7641], ["O", 0.539, 0.1844, 0.8365], ["La", 0.1987, 0.5464, 0.6683], ["O", 0.1171, 0.4727, 0.7175], ["O", 0.4222, 0.5662, 0.753], ["La", 0.8803, 0.8471, 0.8714], ["La", 0.1675, 0.6736, 0.861], ["La", 0.9493, 0.6116, 0.9266], ["O", 0.1936, 0.657, 0.911], ["La", 0.2717, 0.5013, 0.9333], ["O", 0.1607, 0.1623, 0.6811], ["La", 0.9634, 0.9262, 0.7192], ["La", 0.6895, 0.1181, 0.655], ["O", 0.6997, 0.6293, 0.9185], ["La", 0.1176, 0.6885, 0.7333], ["La", 0.187, 0.3304, 0.8657]]}, "structure_after_r2scan": {"lattice_angstrom": [[9.228, 5.328, 0.0], [-9.228, 5.328, 0.0], [0.0, 0.0, 46.013]], "sites_fractional": [["Si", 0.0005, 0.5003, 0.5965], ["Si", 0.1632, 0.8254, 0.5968], ["Si", 0.0046, 0.0024, 0.5961], ["Si", 0.1676, 0.3297, 0.5957], ["Si", 0.3412, 0.6667, 0.5951], ["Si", 0.3316, 0.1616, 0.5964], ["Si", 0.4995, 0.4973, 0.5954], ["Si", 0.6656, 0.843, 0.5956], ["Si", 0.4883, 0.9908, 0.5952], ["Si", 0.6665, 0.3344, 0.5979], ["Si", 0.8281, 0.6727, 0.5964], ["Si", 0.8343, 0.1661, 0.5878], ["C", 0.1688, 0.663, 0.5824], ["C", 0.3272, 0.9954, 0.5816], ["C", 0.1678, 0.1662, 0.5817], ["C", 0.3317, 0.4953, 0.5818], ["C", 0.4998, 0.8348, 0.5803], ["C", 0.5005, 0.3299, 0.5825], ["C", 0.663, 0.6708, 0.5821], ["C", 0.8377, 0.0013, 0.5812], ["C", 0.6643, 0.1648, 0.5835], ["C", 0.8324, 0.5022, 0.5836], ["C", 0.9994, 0.8337, 0.5828], ["C", 0.0012, 0.3339, 0.582], ["Si", 0.1671, 0.6665, 0.5415], ["Si", 0.3314, 0.9983, 0.5411], ["Si", 0.1676, 0.1665, 0.541], ["Si", 0.3329, 0.4987, 0.541], ["Si", 0.4991, 0.8327, 0.5404], ["Si", 0.5002, 0.3328, 0.5415], ["Si", 0.6654, 0.6674, 0.5413], ["Si", 0.8343, 0.9994, 0.5399], ["Si", 0.6655, 0.166, 0.5406], ["Si", 0.8329, 0.5013, 0.5419], ["Si", 0.0004, 0.8338, 0.5415], ["Si", 0.0011, 0.3341, 0.5402], ["C", 0.1667, 0.5, 0.5273], ["C", 0.3333, 0.8333, 0.5273], ["C", 0.1667, 1.0, 0.5273], ["C", 0.3333, 0.3333, 0.5273], ["C", 0.5, 0.6667, 0.5273], ["C", 0.5, 0.1667, 0.5273], ["C", 0.6667, 0.5, 0.5273], ["C", 0.8333, 0.8333, 0.5273], ["C", 0.6667, 1.0, 0.5273], ["C", 0.8333, 0.3333, 0.5273], ["C", 0.0, 0.6667, 0.5273], ["C", 0.0, 0.1667, 0.5273], ["Si", 0.1667, 0.5, 0.4861], ["Si", 0.3333, 0.8333, 0.4861], ["Si", 0.1667, 1.0, 0.4861], ["Si", 0.3333, 0.3333, 0.4861], ["Si", 0.5, 0.6667, 0.4861], ["Si", 0.5, 0.1667, 0.4861], ["Si", 0.6667, 0.5, 0.4861], ["Si", 0.8333, 0.8333, 0.4861], ["Si", 0.6667, 1.0, 0.4861], ["Si", 0.8333, 0.3333, 0.4861], ["Si", 0.0, 0.6667, 0.4861], ["Si", 0.0, 0.1667, 0.4861], ["C", 0.1667, 0.6667, 0.4724], ["C", 0.3333, 0.0, 0.4724], ["C", 0.1667, 0.1667, 0.4724], ["C", 0.3333, 0.5, 0.4724], ["C", 0.5, 0.8333, 0.4724], ["C", 0.5, 0.3333, 0.4724], ["C", 0.6667, 0.6667, 0.4724], ["C", 0.8333, 0.0, 0.4724], ["C", 0.6667, 0.1667, 0.4724], ["C", 0.8333, 0.5, 0.4724], ["C", 0.0, 0.8333, 0.4724], ["C", 0.0, 0.3333, 0.4724], ["Si", 0.1667, 0.6667, 0.4314], ["Si", 0.3333, 0.0, 0.4314], ["Si", 0.1667, 0.1667, 0.4314], ["Si", 0.3333, 0.5, 0.4314], ["Si", 0.5, 0.8333, 0.4314], ["Si", 0.5, 0.3333, 0.4314], ["Si", 0.6667, 0.6667, 0.4314], ["Si", 0.8333, 0.0, 0.4314], ["Si", 0.6667, 0.1667, 0.4314], ["Si", 0.8333, 0.5, 0.4314], ["Si", 0.0, 0.8333, 0.4314], ["Si", 0.0, 0.3333, 0.4314], ["C", 1.0, 0.5, 0.4179], ["C", 0.1667, 0.8333, 0.4179], ["C", 0.0, 0.0, 0.4179], ["C", 0.1667, 0.3333, 0.4179], ["C", 0.3333, 0.6667, 0.4179], ["C", 0.3333, 0.1667, 0.4179], ["C", 0.5, 0.5, 0.4179], ["C", 0.6667, 0.8333, 0.4179], ["C", 0.5, 1.0, 0.4179], ["C", 0.6667, 0.3333, 0.4179], ["C", 0.8333, 0.6667, 0.4179], ["C", 0.8333, 0.1667, 0.4179], ["Si", 1.0, 0.5, 0.3767], ["Si", 0.1667, 0.8333, 0.3767], ["Si", 0.0, 0.0, 0.3767], ["Si", 0.1667, 0.3333, 0.3767], ["Si", 0.3333, 0.6667, 0.3767], ["Si", 0.3333, 0.1667, 0.3767], ["Si", 0.5, 0.5, 0.3767], ["Si", 0.6667, 0.8333, 0.3767], ["Si", 0.5, 1.0, 0.3767], ["Si", 0.6667, 0.3333, 0.3767], ["Si", 0.8333, 0.6667, 0.3767], ["Si", 0.8333, 0.1667, 0.3767], ["C", 0.1667, 0.6667, 0.363], ["C", 0.3333, 0.0, 0.363], ["C", 0.1667, 0.1667, 0.363], ["C", 0.3333, 0.5, 0.363], ["C", 0.5, 0.8333, 0.363], ["C", 0.5, 0.3333, 0.363], ["C", 0.6667, 0.6667, 0.363], ["C", 0.8333, 0.0, 0.363], ["C", 0.6667, 0.1667, 0.363], ["C", 0.8333, 0.5, 0.363], ["C", 0.0, 0.8333, 0.363], ["C", 0.0, 0.3333, 0.363], ["H", 0.1667, 0.6667, 0.3397], ["H", 0.3333, 0.0, 0.3397], ["H", 0.1667, 0.1667, 0.3397], ["H", 0.3333, 0.5, 0.3397], ["H", 0.5, 0.8333, 0.3397], ["H", 0.5, 0.3333, 0.3397], ["H", 0.6667, 0.6667, 0.3397], ["H", 0.8333, 0.0, 0.3397], ["H", 0.6667, 0.1667, 0.3397], ["H", 0.8333, 0.5, 0.3397], ["H", 0.0, 0.8333, 0.3397], ["H", 0.0, 0.3333, 0.3397], ["Si", 0.0001, 0.5024, 0.999], ["Si", 0.1694, 0.8355, 0.9988], ["Si", 0.0011, 0.0042, 0.0008], ["Si", 0.1689, 0.3317, 0.9989], ["Si", 0.3358, 0.6697, 0.9992], ["Si", 0.3375, 0.1676, 0.9974], ["Si", 0.4954, 0.4967, 0.9996], ["Si", 0.6655, 0.8289, 0.9991], ["Si", 0.5087, 0.0034, 0.999], ["Si", 0.6701, 0.3369, 0.9999], ["Si", 0.8309, 0.6683, 0.0008], ["Si", 0.8333, 0.1651, 0.0096], ["C", 0.1673, 0.6672, 0.0129], ["C", 0.3382, 0.0014, 0.0122], ["C", 0.1707, 0.1679, 0.0134], ["C", 0.3316, 0.5007, 0.0134], ["C", 0.5036, 0.8349, 0.0131], ["C", 0.5015, 0.3331, 0.0132], ["C", 0.6639, 0.6648, 0.0138], ["C", 0.8299, 0.9962, 0.0146], ["C", 0.6687, 0.1701, 0.0148], ["C", 0.8355, 0.5035, 0.0135], ["C", 0.0007, 0.8347, 0.0131], ["C", 0.0014, 0.3342, 0.0132], ["Si", 0.1666, 0.667, 0.054], ["Si", 0.3338, 0.9999, 0.0537], ["Si", 0.1688, 0.1672, 0.0542], ["Si", 0.3331, 0.4998, 0.0542], ["Si", 0.5002, 0.8329, 0.0542], ["Si", 0.4999, 0.3333, 0.0541], ["Si", 0.6653, 0.6658, 0.0546], ["Si", 0.832, 0.9981, 0.0559], ["Si", 0.6659, 0.167, 0.0559], ["Si", 0.8338, 0.5014, 0.0545], ["Si", 0.0008, 0.8337, 0.0543], ["Si", 0.0011, 0.3344, 0.0554], ["C", 0.1667, 0.5, 0.0683], ["C", 0.3333, 0.8333, 0.0683], ["C", 0.1667, 1.0, 0.0683], ["C", 0.3333, 0.3333, 0.0683], ["C", 0.5, 0.6667, 0.0683], ["C", 0.5, 0.1667, 0.0683], ["C", 0.6667, 0.5, 0.0683], ["C", 0.8333, 0.8333, 0.0683], ["C", 0.6667, 1.0, 0.0683], ["C", 0.8333, 0.3333, 0.0683], ["C", 0.0, 0.6667, 0.0683], ["C", 0.0, 0.1667, 0.0683], ["Si", 0.1667, 0.5, 0.1094], ["Si", 0.3333, 0.8333, 0.1094], ["Si", 0.1667, 1.0, 0.1094], ["Si", 0.3333, 0.3333, 0.1094], ["Si", 0.5, 0.6667, 0.1094], ["Si", 0.5, 0.1667, 0.1094], ["Si", 0.6667, 0.5, 0.1094], ["Si", 0.8333, 0.8333, 0.1094], ["Si", 0.6667, 1.0, 0.1094], ["Si", 0.8333, 0.3333, 0.1094], ["Si", 0.0, 0.6667, 0.1094], ["Si", 0.0, 0.1667, 0.1094], ["C", 0.1667, 0.6667, 0.1231], ["C", 0.3333, 0.0, 0.1231], ["C", 0.1667, 0.1667, 0.1231], ["C", 0.3333, 0.5, 0.1231], ["C", 0.5, 0.8333, 0.1231], ["C", 0.5, 0.3333, 0.1231], ["C", 0.6667, 0.6667, 0.1231], ["C", 0.8333, 0.0, 0.1231], ["C", 0.6667, 0.1667, 0.1231], ["C", 0.8333, 0.5, 0.1231], ["C", 0.0, 0.8333, 0.1231], ["C", 0.0, 0.3333, 0.1231], ["Si", 0.1667, 0.6667, 0.1642], ["Si", 0.3333, 0.0, 0.1642], ["Si", 0.1667, 0.1667, 0.1642], ["Si", 0.3333, 0.5, 0.1642], ["Si", 0.5, 0.8333, 0.1642], ["Si", 0.5, 0.3333, 0.1642], ["Si", 0.6667, 0.6667, 0.1642], ["Si", 0.8333, 0.0, 0.1642], ["Si", 0.6667, 0.1667, 0.1642], ["Si", 0.8333, 0.5, 0.1642], ["Si", 0.0, 0.8333, 0.1642], ["Si", 0.0, 0.3333, 0.1642], ["C", 1.0, 0.5, 0.1777], ["C", 0.1667, 0.8333, 0.1777], ["C", 0.0, 0.0, 0.1777], ["C", 0.1667, 0.3333, 0.1777], ["C", 0.3333, 0.6667, 0.1777], ["C", 0.3333, 0.1667, 0.1777], ["C", 0.5, 0.5, 0.1777], ["C", 0.6667, 0.8333, 0.1777], ["C", 0.5, 1.0, 0.1777], ["C", 0.6667, 0.3333, 0.1777], ["C", 0.8333, 0.6667, 0.1777], ["C", 0.8333, 0.1667, 0.1777], ["Si", 1.0, 0.5, 0.2189], ["Si", 0.1667, 0.8333, 0.2189], ["Si", 0.0, 0.0, 0.2189], ["Si", 0.1667, 0.3333, 0.2189], ["Si", 0.3333, 0.6667, 0.2189], ["Si", 0.3333, 0.1667, 0.2189], ["Si", 0.5, 0.5, 0.2189], ["Si", 0.6667, 0.8333, 0.2189], ["Si", 0.5, 1.0, 0.2189], ["Si", 0.6667, 0.3333, 0.2189], ["Si", 0.8333, 0.6667, 0.2189], ["Si", 0.8333, 0.1667, 0.2189], ["C", 0.1667, 0.6667, 0.2326], ["C", 0.3333, 0.0, 0.2326], ["C", 0.1667, 0.1667, 0.2326], ["C", 0.3333, 0.5, 0.2326], ["C", 0.5, 0.8333, 0.2326], ["C", 0.5, 0.3333, 0.2326], ["C", 0.6667, 0.6667, 0.2326], ["C", 0.8333, 0.0, 0.2326], ["C", 0.6667, 0.1667, 0.2326], ["C", 0.8333, 0.5, 0.2326], ["C", 0.0, 0.8333, 0.2326], ["C", 0.0, 0.3333, 0.2326], ["H", 0.1667, 0.6667, 0.2558], ["H", 0.3333, 0.0, 0.2558], ["H", 0.1667, 0.1667, 0.2558], ["H", 0.3333, 0.5, 0.2558], ["H", 0.5, 0.8333, 0.2558], ["H", 0.5, 0.3333, 0.2558], ["H", 0.6667, 0.6667, 0.2558], ["H", 0.8333, 0.0, 0.2558], ["H", 0.6667, 0.1667, 0.2558], ["H", 0.8333, 0.5, 0.2558], ["H", 0.0, 0.8333, 0.2558], ["H", 0.0, 0.3333, 0.2558], ["O", 0.5856, 0.0233, 0.7585], ["O", 0.995, 0.5096, 0.775], ["La", 0.2077, 0.3657, 0.7236], ["O", 0.9804, 0.0141, 0.9669], ["O", 0.9174, 0.8749, 0.8158], ["La", 0.4336, 0.3245, 0.6691], ["O", 0.3464, 0.6829, 0.9641], ["O", 0.403, 0.3202, 0.7224], ["O", 0.2684, 0.264, 0.8276], ["La", 0.8355, 0.2317, 0.7704], ["La", 0.7101, 0.8601, 0.8003], ["O", 0.7568, 0.121, 0.8135], ["O", 0.4909, 0.1357, 0.6872], ["O", 0.4736, 0.9843, 0.6301], ["O", 0.8146, 0.6675, 0.9645], ["O", 0.2929, 0.7703, 0.7682], ["La", 0.4705, 0.7964, 0.7319], ["O", 0.0635, 0.0637, 0.8736], ["La", 0.4362, 0.1341, 0.7383], ["O", 0.3721, 0.5284, 0.686], ["O", 0.2207, 0.8837, 0.8336], ["O", 0.3233, 0.1504, 0.6315], ["O", 0.1694, 0.8358, 0.9635], ["O", 0.655, 0.6214, 0.7897], ["Si", 0.0467, 0.1651, 0.652], ["O", 0.6582, 0.519, 0.6865], ["O", 0.3138, 0.7976, 0.6965], ["O", 0.9582, 0.6655, 0.8792], ["La", 0.3837, 0.8842, 0.929], ["O", 0.4555, 0.85, 0.8791], ["O", 0.6776, 0.8839, 0.6299], ["O", 0.102, 0.3, 0.773], ["Si", 0.4795, 0.7378, 0.8585], ["O", 0.728, 0.3005, 0.9044], ["La", 0.2158, 0.5396, 0.7916], ["O", 0.8877, 0.8476, 0.9214], ["O", 0.1502, 0.8017, 0.6317], ["O", 0.3739, 0.6708, 0.6295], ["La", 0.7745, 0.295, 0.8523], ["La", 0.2346, 0.9514, 0.6698], ["O", 0.3302, 0.2999, 0.9026], ["La", 0.8522, 0.2615, 0.9382], ["La", 0.611, 0.5421, 0.7372], ["O", 0.672, 0.7868, 0.7113], ["La", 0.1152, 0.0936, 0.7916], ["O", 0.4815, 0.4891, 0.9646], ["O", 0.8863, 0.0141, 0.7622], ["O", 0.4204, 0.7446, 0.8249], ["O", 0.3449, 0.1212, 0.7857], ["La", 0.5975, 0.6927, 0.6619], ["O", 0.3636, 0.5757, 0.8707], ["La", 0.2959, 0.0865, 0.8631], ["O", 0.0003, 0.4876, 0.6315], ["O", 0.1538, 0.3127, 0.6318], ["O", 0.648, 0.7843, 0.853], ["Si", 0.7472, 0.7445, 0.9417], ["O", 0.1735, 0.9805, 0.7305], ["O", 0.9014, 0.1673, 0.6604], ["O", 0.0161, 0.754, 0.689], ["O", 0.5017, 0.4914, 0.6303], ["O", 0.158, 0.3286, 0.9638], ["La", 0.8606, 0.5533, 0.6624], ["O", 0.0569, 0.4496, 0.8405], ["O", 0.3417, 0.1724, 0.962], ["La", 0.5175, 0.359, 0.807], ["O", 0.6703, 0.3248, 0.6337], ["O", 0.8151, 0.685, 0.6314], ["O", 0.0355, 0.2888, 0.9094], ["O", 0.5458, 0.021, 0.9646], ["O", 0.989, 0.4905, 0.9636], ["La", 0.1296, 0.0976, 0.9286], ["O", 0.2376, 0.9553, 0.9058], ["La", 0.5475, 0.3663, 0.9292], ["La", 0.4328, 0.9668, 0.8047], ["O", 0.6791, 0.8201, 0.963], ["O", 0.7507, 0.4601, 0.8282], ["O", 0.6824, 0.3328, 0.965], ["O", 0.882, 0.7047, 0.7466], ["La", 0.8848, 0.6379, 0.7963], ["O", 0.0104, 0.022, 0.6319], ["O", 0.6364, 0.3495, 0.7636], ["O", 0.5215, 0.1794, 0.839], ["La", 0.2053, 0.5853, 0.6652], ["O", 0.0783, 0.4832, 0.7086], ["O", 0.3853, 0.5637, 0.7524], ["La", 0.8764, 0.8255, 0.8692], ["La", 0.1727, 0.6831, 0.8627], ["La", 0.0009, 0.6753, 0.9289], ["O", 0.192, 0.6488, 0.9127], ["La", 0.3004, 0.506, 0.9298], ["O", 0.1365, 0.1636, 0.6803], ["La", 0.9303, 0.9107, 0.7204], ["La", 0.6596, 0.1159, 0.6579], ["O", 0.6371, 0.6224, 0.9193], ["La", 0.0954, 0.6934, 0.7328], ["La", 0.1601, 0.3241, 0.8647]]}, "definitions": "The barrier for holes is the channel's valence edge less the insulator's, and that for electrons is the insulator's conduction edge less the channel's. By our own rule, the glass's valence edge passes over one filled level for every 20 anions, which in oxides usually puts it 0.2 to 0.7 eV under the highest, and with nitrogen can put it further. Its conduction edge passes over up to as many empty levels that are spread over fewer than ten atoms.", "run_times": ["r²SCAN and HSE06 on the channel's crystal (8 atoms): 8 s on 16 vCPUs (Intel Xeon).", "melt, quench and vibrations of the glass with PET-MAD, 6 runs (97 atoms): 786 to 857 s each on 4 vCPUs (Intel Xeon).", "r²SCAN relaxation of the glass in the DFT code, 6 runs (97 atoms): 129 to 767 s each on 16 vCPUs (AMD EPYC, Intel Xeon).", "levels of the glass in the DFT code, once with HSE06 and twice with dielectric-dependent PBE0, 6 runs (97 atoms): 252 to 488 s each on 16 vCPUs (AMD EPYC, Intel Xeon).", "melt and quench of the insulator on the channel with PET-MAD, 10 runs (264 atoms): 688 to 2,814 s each on 16 vCPUs (AMD EPYC, Intel Xeon).", "r²SCAN relaxation of the stack in the DFT code, 10 runs (360 atoms): 209 to 677 s each on 16 vCPUs (Intel Xeon)."]}